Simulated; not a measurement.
{"formula": "Y2Nb2Ge2C", "space_group": "I4/mmm", "property": "magnetic ground state among collinear orders", "method": {"name": "r²SCAN", "program": "dft", "known_error": "On metals with no moment on V to Ni or in an f shell in our tests, it told rightly whether a magnet has a net moment or is an antiferromagnet in 4 of 7, gave moments to 7 of 18 that have no magnetic order, and made weak magnets' moments several times too large. Its competing phases and elements may have used any of our builds. Put on one zero, their energies agreed within 0.13 meV per atom in nine of ten, but about one magnetic run in fifty ended in another state."}, "notes": ["The moments are spins alone, and a site's is that within a sphere whose radius is about 0.4 of its atom's shortest bond."], "caution": "Some of these results are doubtful; see the notes after them.", "values": {"magnetic_order": "ferromagnetic", "kind_of_order_is_decided_in_this_method": false, "net_moment_μB_per_formula_unit": 0.29, "magnetisation_T": 0.025, "site_moments_μB": {"Y": 0.03}, "spin_polarisation_at_fermi_level_percent": -6}, "structure": {"cell": {"a": 4.249, "c": 15.085}, "sites": [["Y", "4e", 0, 0, 0.1662], ["Nb", "4c", 0, 0.5, 0], ["Ge", "4e", 0, 0, 0.3715], ["C", "2a", 0, 0, 0]], "relaxed_in": "r²SCAN", "starting_structure": "a calculated one from the Alexandria database"}, "ground_state": {"method": "r²SCAN", "program": "dft", "energy_above_hull_meV_per_atom": 109}, "notes_on_the_results": {"notes": ["The polarisation is averaged over about 0.1 eV, and is negative since it favours the minority spin.", "The magnetic order is undecided, since a rougher run with opposed spins, which are slight within the atomic spheres, ended near or below parallel spins and wasn't followed up. The values are for the lowest of the other states. DFT often gives a metal weak moments that the real one lacks, so this one's may not be real.", "No state is clearly lower than this one, of those found from seven collinear starts. One rougher run, whose opposed spins are slight within the atomic spheres, ended 1.2 meV per Y below parallel spins, and isn't counted among the other states."]}}